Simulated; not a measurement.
{"formula": "HfNb3B4", "space_group": "Pmm2", "property": "optical response and colour of a metal", "method": {"name": "r²SCAN", "program": "dft", "known_error": "In our tests on 21 metals, its reflectance near 633 nm missed the measured one by 4 percentage points in the median, but by 19 to 28 in copper, TiN and AuAl₂, and in an earlier test by 38 in VN."}, "notes": ["The spectrum is that of independent particles, without local fields or spin–orbit coupling. The free electrons' damping isn't calculated, but taken as 0.1 eV. The transitions between bands are smeared by 0.1 eV, and their lifetimes, which would smooth peaks and dips, are left out.", "A reflectance is a flat surface's at normal incidence, and the colour is that of its mirror reflection in daylight. They and ε are means over polarisations. The film is free-standing and has that mean ε, and the sunlight is AM1.5G. The sphere is far smaller than the wavelength, and a value for a range is a mean over photon energy.", "The lowest plasmon is taken as the first energy at which ε₁ rises through zero with an ε₂ under 2, or under 5 if that zero is sharp. The strongest peak of energy loss can lie far higher. Over 8 eV ε₁ often grazes zero, so the plasmon can be many eV wide, and another zero could have counted. Its energy hasn't been tested against measurement."], "structure": {"cell": {"a": 3.176, "b": 3.329, "c": 8.894}, "sites": [["Hf", "1a", 0, 0, 0], ["Nb", "1b", 0, 0.5, 0.5015], ["Nb", "1c", 0.5, 0, 0.2952], ["Nb", "1d", 0.5, 0.5, 0.786], ["B", "1a", 0, 0, 0.7017], ["B", "1b", 0, 0.5, 0.2094], ["B", "1c", 0.5, 0, 0.5876], ["B", "1d", 0.5, 0.5, 0.0986]], "relaxed_in": "r²SCAN", "starting_structure": "a guess, made by putting other elements into another crystal's structure, and relaxing or resizing it with learned potentials"}, "values": {"unscreened_plasma_energy_of_free_electrons_eV": 3.79, "least_unscreened_plasma_energy_over_polarisations_eV": 2.99, "polarisation_of_plasmon_and_onset": "along a", "lowest_plasmon_eV": 22.13, "interband_onset_eV": null, "reflectance_percent": {"450 nm": 45, "550 nm": 48, "633 nm": 51, "650 nm": 52}, "permittivity_at_633_nm": {"ε1": 2.7, "ε2": 19}, "interband_ε2": {"0.5 eV": 32, "0.75 eV": 28, "1 eV": 32, "1.25 eV": 32, "1.5 eV": 29, "2 eV": 19, "3 eV": 15, "5 eV": 14}, "colour_CIELAB": {"L*": 75, "a*": 2, "b*": 3, "C*": 3}, "sunlight_absorbed_by_an_opaque_piece_percent": 46, "daylight_through_a_10_nm_film_percent": 25, "width_of_hyperbolic_range_eV": 0.0, "absorption_of_a_small_sphere_in_water_um2_per_um3": {"400 to 700 nm": 13, "700 to 1350 nm": 4.5}, "mean_interband_ε2_from_800_to_2500_nm": 30}, "ground_state": {"method": "r²SCAN", "program": "dft", "energy_above_hull_meV_per_atom": 5, "magnetic_order": "none"}, "notes_on_the_results": {"notes": ["The free electrons' plasma energy is 3.79 eV (4.7 along a, 3.5 along b and 3.0 along c). The plasmon is given for light polarised along a, where the crystal conducts best. That polarisation's ε₁ first rises through zero at 2.04 eV, but with an ε₂ of 14 that is too damped to count as a plasmon. The lowest zero that is sharp, or has little loss, is the plasmon at 22.13 eV.", "For light polarised along a, the ε₂ of the transitions between bands is already over 1 at 0.3 eV, the lowest energy that is looked at, so no onset is given. A clear window, in which it stays under 1 just above the plasmon, is looked for only where the plasmon lies under 5 eV.", "At 633 nm, by axis, ε is −1.3 + 15i along a, 5.2 + 20i along b and 4.3 + 23i along c. Depending on the polarisation, it reflects 51% along a, 50% along b and 53% along c, a contrast of 3 points.", "The absorption of a small sphere of it in water has no strong, clear peak between 0.5 and 5 eV, but rises to 35 μm² per μm³ by 5 eV. The sphere's plasmon needs ε₁ near −3.5 and a small ε₂.", "From 0.50 eV to 2.04 eV, ε₁ is negative for one polarisation and positive for another, and that is the widest of several such stretches. But to count as hyperbolic it has to be larger in size than ε₂ in both, and no such range is 0.05 eV wide. Within that stretch it comes nearest at 0.73 eV, where ε is −16 + 30i along a, 6.0 + 33i along b and 15 + 30i along c."]}, "run_times": {"this_property": ["r²SCAN single point with independent-particle optics (8 atoms, 660 k-points, 51 empty bands, k·p interpolation between the k-points): 19 min on 4 vCPUs (AMD EPYC)."]}}